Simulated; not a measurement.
{"formula": "SrPdP", "space_group": "P6_3/mmc", "property": "pair of antisites", "of": {"defect": "Pd and Sr on each other's sites", "charge": 0}, "method": {"name": "r²SCAN supercell, relaxed in a fixed cell", "program": "dft", "known_error": "It wasn't checked against measurement; in our tests larger cells changed it by up to 0.52 eV, and may change it by more where the two atoms aren't neighbours or leave their sites."}, "notes": ["Two nearby atoms of unlike elements, from among Pd and Sr, were exchanged in a supercell of 48 atoms that repeats every 10.9 Å, and all atoms were relaxed in the fixed cell."], "values": {"energy_to_exchange_two_nearby_atoms_eV": 4.44}, "structure": {"cell": {"a": 4.135, "c": 8.932}, "sites": [["Sr", "2a", 0, 0, 0], ["Pd", "2c", "1/3", "2/3", 0.25], ["P", "2d", "1/3", "2/3", 0.75]], "relaxed_in": "r²SCAN", "starting_structure": "a calculated one from the Materials Cloud three-dimensional crystals database, as copied in the data set Massive Atomic Diversity"}, "ground_state": {"method": "r²SCAN", "program": "dft", "energy_above_hull_meV_per_atom": 0, "magnetic_order": "none"}, "notes_on_the_results": {"notes": ["The cheapest pair that stays exchanged is Pd–Sr (5.27 Å), whose exchange takes 4.44 eV.", "The mean distance to the atoms that were nearest to each site goes from 2.39 to 2.86 Å with Sr on Pd's site (3 P) and from 3.27 to 3.26 Å with Pd on Sr's site (6 Pd and 6 P, which end at 2.33 to 4.13 Å). Those atoms are each site's nearest before the swap, and needn't be so afterwards. The distances that shorten by 0.4 Å or more, to under 3.6 Å, are 1 P–Pd from 3.27 to 2.33 Å, 2 Pd–Pd from 3.27 to 2.82 Å, 1 Pd–Sr from 4.14 to 3.39 Å, 1 P–Pd from 3.27 to 2.56 Å, 1 P–Sr from 4.47 to 3.40 Å and 1 P–Pd from 4.47 to 3.46 Å. In all, 1 Pd, 1 Sr and 1 P move by 0.8 to 1.0 Å.", "The final run's finer k-points lowered the swap's energy by 0.09 eV, which is included. A learned potential (PET-OMat) gave DFT its first guess. It also pushed the atoms around this pair to look for other minima, and the lowest that it reached in that way led DFT to the form that counts. Also relaxed: Pd–Sr (5.27 Å) from its first guess, 0.03 eV higher. Pd–Sr (3.27 Å) doesn't count, since on relaxing one of the two atoms goes back to its own site. But the exchange of Pd–Sr (3.27 Å) then leaves another defect, with an atom of Pd 2.4 Å from the nearest Pd site. That takes only about 2.5 eV, on the relaxation's k-points and with no further check, so the crystal may disorder more easily than its swap suggests."]}, "run_times": {"this_property": ["The learned potential PET-OMat, relaxations of a supercell with an antisite pair, 2 runs (48 atoms, 1 defect position): 26 to 28 s each on 16 vCPUs (AMD EPYC).", "r²SCAN relaxation in a fixed cell, 4 runs (48 atoms, 16 k-points): from 48 s (6 steps) to 2.4 min (17 steps) on 16 vCPUs (AMD EPYC), summing to 5.4 min.", "r²SCAN single point, 8 runs (48 atoms): from 61 s (16 k-points, spin-polarised) to 4.6 min (128 k-points) on 16 vCPUs (AMD EPYC), summing to 14 min.", "r²SCAN single point, 2 runs (6 atoms): 7 s (128 k-points) and 20 s (1,024 k-points) on 4 vCPUs (AMD EPYC).", "Together these used 5.5 vCPU-hours.", "Its runs, timed or not, include those on the perfect crystal."]}}